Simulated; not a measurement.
{"formula": "Ti2NbV2B6", "space_group": "Cmmm", "property": "electric field gradients and quadrupole couplings", "method": {"name": "r²SCAN", "program": "dft", "known_error": "In our tests on 74 crystals, 83 quadrupole couplings of various elements lay typically 10% from the measured ones, and within 25% four times in five, though small ones can be far off."}, "notes": ["The gradients are for atoms at rest. Vzz is the tensor's principal value of largest size. A coupling is the size of eQVzz/h, for the isotope's tabulated quadrupole moment Q (Stone, IAEA, INDC(NDS)-0833, 2021). A site's number counts its element's sites in the structure's order."], "caution": "Some of these results are doubtful; see the notes after them.", "structure": {"cell": {"a": 3.037, "b": 21.887, "c": 3.179}, "sites": [["Ti", "4i", 0, 0.3066, 0], ["Nb", "2c", 0.5, 0, 0.5], ["V", "4j", 0, 0.1148, 0.5], ["B", "4i", 0, 0.0426, 0], ["B", "4i", 0, 0.4142, 0], ["B", "4j", 0, 0.2278, 0.5]], "relaxed_in": "r²SCAN", "starting_structure": "a calculated one from the Open Quantum Materials Database"}, "values": {"sites": {"Ti": {"Vzz_1e21_V_per_m2": 1.4, "asymmetry": 0.72, "isotope": "49Ti", "quadrupole_coupling_size_MHz": 8.34, "highest_NQR_line_MHz": 1.69}, "Nb": {"Vzz_1e21_V_per_m2": 4.05, "asymmetry": 0.12, "isotope": "93Nb", "quadrupole_coupling_size_MHz": 31.3, "highest_NQR_line_MHz": 5.22}, "V": {"Vzz_1e21_V_per_m2": 1.67, "asymmetry": 0.43, "isotope": "51V", "quadrupole_coupling_size_MHz": 2.1, "highest_NQR_line_MHz": 0.442}, "B1": {"Vzz_1e21_V_per_m2": -0.22, "asymmetry": 0.76, "Vzz_axis": "along c", "isotope": "11B", "quadrupole_coupling_size_MHz": 0.219, "highest_NQR_line_MHz": 0.12}, "B2": {"Vzz_1e21_V_per_m2": 0.03}, "B3": {"Vzz_1e21_V_per_m2": -0.14, "asymmetry": 0.08, "Vzz_axis": "along c", "isotope": "11B", "quadrupole_coupling_size_MHz": 0.14, "highest_NQR_line_MHz": 0.07}}}, "ground_state": {"method": "r²SCAN", "program": "dft", "energy_above_hull_meV_per_atom": 64, "magnetic_order": "none"}, "notes_on_the_results": {"notes": ["By Löwdin's projections, B1's p orbital along the axis of Vzz holds 0.93 electrons, and the two across it 0.84 each on average; B2's p orbital along the axis of Vzz holds 0.93 electrons, and the two across it 0.90 each on average; B3's p orbital along the axis of Vzz holds 0.96 electrons, and the two across it 0.91 each on average. These counts move charge from anions to cations, so they compare only between sites with like neighbours, and to about 0.03 electron. In our tests an imbalance of under 0.2 electron followed the gradient poorly.", "At Ti, Nb and V, a coarser mesh of k-points may change the gradient by up to a quarter, or by 0.04 × 10²¹ V/m² where it is small.", "At B2 the asymmetry comes out as 0.24, with Vzz along c, and 11B's coupling and highest NQR line as 0.033 and 0.016 MHz. Only Vzz is given as a value, and it shows only that the gradient is near zero, since in a metal so small a one may be mostly the k-mesh's noise."]}, "run_times": {"this_property": ["r²SCAN single point with electric field gradients (11 atoms, 2,520 k-points): 26 s on 16 vCPUs (Intel Xeon).", "r²SCAN single point with electric field gradients (11 atoms, 960 k-points): 36 s on 4 vCPUs (Intel Xeon).", "r²SCAN single point (11 atoms, 960 k-points): 48 s on 4 vCPUs (Intel Xeon).", "Together these used 13 vCPU-minutes."]}}